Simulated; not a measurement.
{"material": "amorphous Si₉₅N₅ at 2.368 g/cm³", "nominal_atomic_percent": {"N": 5.0, "Si": 95.0}, "how_its_cells_were_made": "Learned potentials (NEPs) cooled 6 melts of about 99 atoms (starting temperature 1900 to 2200 K) at 3.3 to 57 K/ps, at the stated density. Of several coolings of each, the amorphous one of lowest energy was annealed by the learned potential PET-MAD. The amorphous ones were 6 from NEP89. VASP, in r²SCAN+rVV10 without spin, then relaxed each glass's atoms at 0 K. Springs hindered gas molecules from forming while it was hot. The density is an input. So fast a quench leaves far more dangling bonds than a real film has, and the composition may really crystallise or unmix.", "cells": 6, "density": {"method": "It's an input.", "g_per_cm3": 2.37}, "pressure": {"method": "The static pressure at that density, in r²SCAN+rVV10 by our DFT code.", "known_error": "It was within 1.5 GPa of VASP's in 19 films. It depends on the quench, and isn't a prediction of a deposited film's stress.", "gpa": 0.8}, "thermal_conductivity": {"method": "Calculated by the harmonic theory of Allen and Feldman, in r²SCAN+rVV10 without spin, by our plane-wave PAW DFT code. That relaxed each cell's atoms again at its volume, to 0.003 eV/Å, and found its force constants by perturbation theory, at 500 eV and the k-point (¼, ¼, ¼). They were interpolated to 4×4×4 wavevectors. The long-ranged forces of the Born charges are left out in every cell, where the filled and empty levels at that k-point, which may be a defect's, lie within 0.5 eV, and the levels there are smeared by 0.05 eV. A mode's diffusivity sums its couplings to the others by the heat flux, and we gave that sum's delta function a Gaussian's standard deviation of 1.1 to 1.2 meV, which is four spacings of the lower half of the modes. The modes have Bose–Einstein statistics, and the structure is frozen at every temperature. Anharmonicity, the long free paths of sound waves, any electrons' heat and a film's interfaces are left out.", "known_error": "It failed its check, and can read far too low. For 17 films of silicon nitride, silicon and carbon at room temperature, it gave a median 0.7 of the measured value, and 0.4 to 1.0 for eight in ten. It told them apart no better than one constant does. Hydrogenated silicon came out at a third of the measured value, and a bulk diamond-like carbon at under a tenth. Three carbon films read 0.8 to 1.5 at room temperature, and 0.4 to 0.9 at 100 K.", "numerical_tests": "In tests on ten networks' cells, more k-points moved the value at 300 K by 1% or less, and the Born charges' forces by up to 3%. Twice the atoms raised silicon's by 11%. VASP's force constants, with our own sum, agreed within about 1% in one cell.", "cautions": ["Some of these results are doubtful; see the notes after them."], "at_300_k_w_per_m_k": 0.779, "its_standard_error_over_the_cells": 0.02, "by_cell_at_300_k_w_per_m_k": {"1": 0.749, "2": 0.812, "3": 0.765, "4": 0.838, "5": 0.787, "6": 0.721}, "thermal_diffusivity_at_300_k_mm2_per_s": 0.455, "by_temperature_w_per_m_k": {"100 K": 0.461, "150 K": 0.612, "200 K": 0.697, "250 K": 0.747, "300 K": 0.779, "400 K": 0.814, "500 K": 0.831, "600 K": 0.841}, "notes_on_the_results": {"cautions": ["In cells 2, 3, 4 and 5, halving or doubling the Gaussian changes the value at 300 K by 10 to 12%.", "In every cell, halving or doubling the Gaussian changes the value at 100 K by 12 to 19%."]}}, "minimum_thermal_conductivity": {"method": "Cahill and Pohl's formula, for comparison, with the speeds of sound from Voigt's averages of VASP's r²SCAN+rVV10 elastic constants. For those a learned potential proposed how the ions follow a strain.", "known_error": "For 17 films, the value at 300 K was a median 0.75 of the measured one, and 0.55 to 1.5 for eight in ten. It told them apart no better than one constant does.", "longitudinal_and_transverse_speeds_km_per_s": [7.8, 4.44], "at_300_k_w_per_m_k": 1.1, "at_high_temperature_w_per_m_k": 1.3}, "thermodynamics": {"method": "Our harmonic sums over the same r²SCAN+rVV10 modes of our DFT code, at constant volume.", "known_error": "They weren't checked against measurements. They leave out anharmonicity, expansion, the glass transition and the configurational entropy.", "heat_capacity_j_per_g_k": {"100 K": 0.291, "150 K": 0.457, "200 K": 0.58, "250 K": 0.665, "300 K": 0.724, "400 K": 0.794, "500 K": 0.832, "600 K": 0.855}, "vibrational_entropy_at_300_k_j_per_k_and_mole_of_atoms": 20.1, "zero_point_energy_mev_per_atom": 61.8}, "vibrations": {"method": "Our sums over the same harmonic r²SCAN+rVV10 modes and Allen–Feldman diffusivities of our DFT code, with the cells pooled. A participation ratio is 1 where all atoms share a mode's energy equally.", "known_error": "They weren't checked against measurements. In four cells of various glasses, VASP's wavenumbers agreed within about 5 cm⁻¹ (root mean square). So small a cell describes the lowest band poorly, and overstates a localised mode's participation ratio.", "columns": ["per cent of the modes", "their mean diffusivity in mm²/s", "per cent of the conductivity at 300 K", "their mean participation ratio at Γ"], "by_wavenumber_per_cm": {"0 to 50": [0.4, 3.835, 4.7, 0.1], "50 to 100": [4.0, 1.2, 13.1, 0.45], "100 to 150": [13.1, 0.643, 22.6, 0.56], "150 to 200": [14.0, 0.527, 19.3, 0.56], "200 to 250": [5.4, 0.81, 10.9, 0.48], "250 to 300": [6.7, 0.612, 9.9, 0.5], "300 to 350": [8.2, 0.4, 7.5, 0.47], "350 to 400": [9.3, 0.265, 5.3, 0.46], "400 to 450": [11.7, 0.165, 3.8, 0.41], "450 to 500": [14.1, 0.093, 2.4, 0.32], "500 to 550": [7.8, 0.042, 0.6, 0.16], "550 to 600": [1.9, 0.015, 0.0, 0.08], "650 to 700": [0.1, 0.0, 0.0, 0.02], "700 to 750": [0.2, 0.001, 0.0, 0.02], "750 to 800": [1.1, 0.004, 0.0, 0.02], "800 to 850": [1.1, 0.001, 0.0, 0.02], "850 to 900": [0.7, 0.003, 0.0, 0.02], "900 to 950": [0.2, 0.0, 0.0, 0.02], "950 to 1000": [0.1, 0.0, 0.0, 0.01]}}, "run_times": ["r²SCAN+rVV10 relaxation, perturbation theory and Allen–Feldman sums in our DFT code, 6 runs (97 to 101 atoms): 664 to 1,598 s each on 16 vCPUs (AMD EPYC)."]}